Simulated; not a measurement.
{"formula": "LaCu12Be", "space_group": "Fm-3c", "property": "orbital make-up of the electronic states", "method": {"name": "r²SCAN, with Löwdin's projections of the states", "program": "our DFT code", "known_error": "In our tests on 61 crystals, our DFT code and VASP agreed within 0.05 eV on a centre and 1 point on a share nine times in ten, but another choice of orbitals often changes a share by 10 to 60% of itself, and typically moves a centre by 0.1 eV, or by 0.3 for an early metal's d and 0.7 for a metal's p."}, "notes": ["Our DFT code projects the states on free atoms' orbitals, made orthogonal by Löwdin's method, and our own script averages over energy, so counts and shares are approximate.", "A shell's centre is the mean energy of the middle 80% of its filled states, over all its element's atoms, and its marks are the means around their 10% and 90% points. Its count includes its share of the bonds, so a formally empty shell has one too.", "Energies are from the Fermi level, and states are counted down to −12 eV, or −17 for La 5d. A shell may have gaps between its marks, so its centre is a mean and needn't be a level. Weight in a distant band can pull a mark far out, and the centre too.", "Densities of states are of both spins, and are converged to about 5%, except beside narrow peaks and in dips. Those at the Fermi level are averaged over about 0.1 eV, so beside a steep edge they take in its tail.", "The d shell of La is wide enough to take in part of the neighbours' states, so its weight in the filled states and at the Fermi level can be too high.", "The f shell of La is empty in the free atom, so its count is mixed in from other states, and its weight in the filled states and at the Fermi level depends much on the projection."], "caution": "Some of these results are doubtful; see the notes after them.", "values": {"filled_shells": {"La 5d": {"electrons_per_atom": 2.3, "centre_eV": -2.67, "lower_mark_eV": -5.6, "upper_mark_eV": -0.3}, "La 4f": {"electrons_per_atom": 0.2, "centre_eV": -2.04, "lower_mark_eV": -4.5, "upper_mark_eV": -0.2}, "Cu 3d": {"electrons_per_atom": 9.8, "centre_eV": -3.2, "lower_mark_eV": -4.6, "upper_mark_eV": -2.0}}, "states_at_the_fermi_level_per_eV_per_atom": 0.36, "mean_states_per_eV_per_atom_in_ranges_from_the_fermi_level": {"−1.5 to 0 eV": 0.38, "−0.3 to 0 eV": 0.33, "0 to 0.3 eV": 0.42, "0 to 1.5 eV": 0.44}, "shares_at_the_fermi_level_percent": {"Cu 3d": 23, "La 5d": 17, "La 4f": 2, "the rest": 58}, "states_at_the_fermi_level_per_eV_per_atom_of_its_element": {"La 5d": 0.85, "La 4f": 0.11, "Cu 3d": 0.096}}, "structure": {"cell": {"a": 11.388}, "sites": [["La", "8a", 0.25, 0.25, 0.25], ["Cu", "96i", 0, 0.1145, 0.177], ["Be", "8b", 0, 0, 0]], "relaxed_in": "r²SCAN", "starting_structure": "a calculated one from the Materials Project"}, "ground_state": {"method": "r²SCAN", "program": "our DFT code", "energy_above_hull_meV_per_atom": 0, "magnetic_order": "none"}, "notes_on_the_results": {"notes": ["Within 1.5 eV of the Fermi level the density of states, per eV and atom and averaged over about 0.1 eV, is highest (0.64) at +1.05 eV. It stays above half of that from −0.28 to +1.43 eV. Within 1.5 eV of the Fermi level it is lowest (0.30) at −0.95 eV.", "The rest of the states lies in shells that aren't named, such as most elements' outer s, or in no orbital, as between the atoms. At the Fermi level it is so large that the named shells are a poor description. Most metals' empty p shells aren't projected on, so their neighbours' counts and shares take in part of that weight."]}, "run_times": {"this_property": ["Our DFT code, r²SCAN single point with density of states (28 atoms, 6×6×6 k-mesh, 10×10×10 k-mesh for the density of states): 85 s on 16 vCPUs (Intel Xeon)."]}}